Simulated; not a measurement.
{"formula": "YZrP2", "space_group": "P4/mmm", "property": "optical response and colour of a metal", "method": {"name": "r²SCAN", "program": "dft", "known_error": "In our tests on 21 metals, its reflectance near 633 nm missed the measured one by 4 percentage points in the median, but by 19 to 28 in copper, TiN and AuAl₂, and in an earlier test by 38 in VN."}, "notes": ["The spectrum is that of independent particles, without local fields or spin–orbit coupling. The free electrons' damping isn't calculated, but taken as 0.1 eV. The transitions between bands are smeared by 0.1 eV, and their lifetimes, which would smooth peaks and dips, are left out.", "A reflectance is a flat surface's at normal incidence, and the colour is that of its mirror reflection in daylight. They and ε are means over polarisations. The film is free-standing and has that mean ε, and the sunlight is AM1.5G. The sphere is far smaller than the wavelength, and a value for a range is a mean over photon energy. The dip is the lowest clear local minimum from 390 to 750 nm, and its place is only rough.", "The lowest plasmon is taken as the first energy at which ε₁ rises through zero with an ε₂ under 2, or under 5 if that zero is sharp. The strongest peak of energy loss can lie far higher. Over 8 eV ε₁ often grazes zero, so the plasmon can be many eV wide, and another zero could have counted. Its energy hasn't been tested against measurement."], "structure": {"cell": {"a": 3.872, "c": 5.452}, "sites": [["Y", "1a", 0, 0, 0], ["Zr", "1d", 0.5, 0.5, 0.5], ["P", "1b", 0, 0, 0.5], ["P", "1c", 0.5, 0.5, 0]], "relaxed_in": "r²SCAN", "starting_structure": "a calculated one from the Alexandria database"}, "values": {"unscreened_plasma_energy_of_free_electrons_eV": 5.16, "least_unscreened_plasma_energy_over_polarisations_eV": 5.03, "polarisation_of_plasmon_and_onset": "none, as they are those of the mean ε", "lowest_plasmon_eV": 17.52, "interband_onset_eV": null, "reflectance_percent": {"450 nm": 36, "550 nm": 33, "633 nm": 32, "650 nm": 32}, "permittivity_at_633_nm": {"ε1": 4.2, "ε2": 7.7}, "dip_in_reflectance": {"wavelength_nm": 620, "reflectance_percent": 31}, "interband_ε2": {"0.5 eV": 7.4, "0.75 eV": 4.0, "1 eV": 5.4, "1.25 eV": 6.9, "1.5 eV": 7.4, "2 eV": 7.4, "3 eV": 10, "5 eV": 8.3}, "colour_CIELAB": {"L*": 64, "a*": 0, "b*": -4, "C*": 4}, "sunlight_absorbed_by_an_opaque_piece_percent": 54, "daylight_through_a_10_nm_film_percent": 45, "width_of_hyperbolic_range_eV": 0.0, "absorption_of_a_small_sphere_in_water_um2_per_um3": {"400 to 700 nm": 14, "700 to 1350 nm": 13}, "mean_interband_ε2_from_800_to_2500_nm": 5.9}, "ground_state": {"method": "r²SCAN", "program": "dft", "energy_above_hull_meV_per_atom": 67, "magnetic_order": "none"}, "notes_on_the_results": {"notes": ["The free electrons' plasma energy is 5.16 eV (5.0 across c and 5.4 along c). The mean ε₁ first rises through zero at 1.44 eV, but with an ε₂ of 8.2 that is too damped to count as a plasmon. The lowest zero that is sharp, or has little loss, is the plasmon at 17.52 eV.", "Up to 8 eV, the mean ε₂ of the transitions between bands has local peaks of 11 at 4.2 eV and 8.2 at 6.3 eV. It is already over 1 at 0.3 eV, the lowest energy that is looked at, so no onset is given. A clear window, in which it stays under 1 just above the plasmon, is looked for only where the plasmon lies under 5 eV.", "Between 0.5 and 5 eV, a small sphere of it in water absorbs with its most prominent peak at 1.39 eV, where its cross-section for each volume is 17 μm² per μm³ and ε is −2.2 + 6.5i for the polarisation that absorbs most. By 5 eV that cross-section has risen further, to 55. The sphere's plasmon needs ε₁ near −3.5 and a small ε₂.", "From 4.73 eV to 5.45 eV, ε₁ is negative for one polarisation and positive for another, and that is the widest of several such stretches. But to count as hyperbolic it has to be larger in size than ε₂ in both, and no such range is 0.05 eV wide. Within that stretch it comes nearest at 5.38 eV, where ε is 0.63 + 7.2i across c and −0.54 + 6.1i along c."]}, "run_times": {"this_property": ["r²SCAN single point with independent-particle optics (4 atoms, 720 k-points, 180-point k-mesh for the optics, 54 bands, k·p interpolation between the k-points): 40 s on 4 vCPUs (Intel Xeon)."]}}